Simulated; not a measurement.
{"series": "HfO2 with 4 Ti on cation sites, in a cell of 32 formula units, as a (001) film", "what_changes": "the strain", "about": "These values are gathered from the members' own records, and the series may have further members that aren't given here. A pair of members is compared in the methods that have both. The methods disagree on it if two put it in opposite orders, each by more than any stated margin, and it's otherwise too close to tell if one is within that margin. Signs are counted likewise. A percentage is null where the mean size is within the margin. Agreement between methods doesn't show that they're right.", "quantities": [{"quantity": "the monoclinic (P2₁/c) phase's energy over that of the polar phase in the film's named orientation, in meV per formula unit"}, {"quantity": "the tetragonal (P4₂/nmc) phase's energy over that of the polar phase in the film's named orientation, in meV per formula unit"}, {"quantity": "the best-oriented polar phase's energy over that of the polar phase in the film's named orientation, in meV per formula unit"}, {"quantity": "the polar phase's gap, in eV", "methods_and_checks": ["DFT, from structures that the learned potential PET-MAD proposed. Each semilocal functional has its own relaxations, and any other method is a single point on those of r²SCAN+rVV10. A film is a bulk cell, strained from its own composition's stress-free polar phase. The gap counts a defect's level. The nearest checks against measurements follow. The HSE06 gap, against a film of Hf0.5Zr0.5O2: 6% too high on 1 value (mark 10%). This met our marks."], "agreement": {"margin": 0.03, "all methods": {"on_each_pair's_order": {"agree": 0, "disagree": 0, "too_close_to_tell": 3}}, "PBEsol against r²SCAN+rVV10": {"on_each_pair's_order": {"agree": 1, "disagree": 0, "too_close_to_tell": 2}, "mean_difference": -0.383, "mean_absolute_difference_as_percent_of_the_mean_size": 11.5}, "LDA against r²SCAN+rVV10": {"on_each_pair's_order": {"agree": 0, "disagree": 0, "too_close_to_tell": 3}, "mean_difference": -0.383, "mean_absolute_difference_as_percent_of_the_mean_size": 11.5}, "HSE06 against r²SCAN+rVV10": {"on_each_pair's_order": {"agree": 1, "disagree": 0, "too_close_to_tell": 2}, "mean_difference": 1.29, "mean_absolute_difference_as_percent_of_the_mean_size": 38.6}, "r²SCAN against r²SCAN+rVV10": {"on_each_pair's_order": {"agree": 0, "disagree": 0, "too_close_to_tell": 1}, "mean_difference": 0.005, "mean_absolute_difference_as_percent_of_the_mean_size": 0.2}}}, {"quantity": "the barrier to uniform reversal by the tetragonal structure, in meV per formula unit"}, {"quantity": "the barrier to uniform reversal across the cation planes, in meV per formula unit"}, {"quantity": "the barrier on the lowest free path found, in meV per formula unit"}, {"quantity": "the polarisation that reverses by the tetragonal structure, in μC/cm²", "methods_and_checks": ["DFT, from structures that the learned potential PET-MAD proposed. Each semilocal functional has its own relaxations, and any other method is a single point on those of r²SCAN+rVV10. A film is a bulk cell, strained from its own composition's stress-free polar phase. The nearest checks against measurements follow, for r²SCAN+rVV10. The polarisation by the tetragonal route, against spontaneous ones inferred from Y-doped HfO2 films: 12% off on 3 values (mark 20%). This met our marks. That polarisation, against √3 times the remanent one of (111) HfO2 films with Ce, Y or Zr: 2.1 times as large on 5 values (mark 20%); the changes are 46% off; 2 of 2 go the right way. This missed our marks. A remanent value counts only the part of a film that is polar and switches."], "agreement": {"margin": 0.3, "all methods": {"on_each_pair's_order": {"agree": 3, "disagree": 0}}, "PBEsol against r²SCAN+rVV10": {"on_each_pair's_order": {"agree": 3, "disagree": 0}, "mean_difference": 0.633, "mean_absolute_difference_as_percent_of_the_mean_size": 1.2}, "LDA against r²SCAN+rVV10": {"on_each_pair's_order": {"agree": 3, "disagree": 0}, "mean_difference": 4.8, "mean_absolute_difference_as_percent_of_the_mean_size": 9.1}, "r²SCAN against r²SCAN+rVV10": {"on_each_pair's_order": {"agree": 1, "disagree": 0}, "mean_difference": -3.1, "mean_absolute_difference_as_percent_of_the_mean_size": 5.3}}}, {"quantity": "the polarisation that reverses across the cation planes, in μC/cm²", "methods_and_checks": ["DFT, from structures that the learned potential PET-MAD proposed. Each semilocal functional has its own relaxations, and any other method is a single point on those of r²SCAN+rVV10. A film is a bulk cell, strained from its own composition's stress-free polar phase. The nearest checks against measurements follow, for r²SCAN+rVV10. The polarisation by the tetragonal route, against spontaneous ones inferred from Y-doped HfO2 films: 12% off on 3 values (mark 20%). This met our marks. That polarisation, against √3 times the remanent one of (111) HfO2 films with Ce, Y or Zr: 2.1 times as large on 5 values (mark 20%); the changes are 46% off; 2 of 2 go the right way. This missed our marks. A remanent value counts only the part of a film that is polar and switches."], "agreement": {"margin": 0.3, "all methods": {"on_each_pair's_order": {"agree": 3, "disagree": 0}}, "PBEsol against r²SCAN+rVV10": {"on_each_pair's_order": {"agree": 3, "disagree": 0}, "mean_difference": -0.467, "mean_absolute_difference_as_percent_of_the_mean_size": 0.7}, "LDA against r²SCAN+rVV10": {"on_each_pair's_order": {"agree": 3, "disagree": 0}, "mean_difference": -2.67, "mean_absolute_difference_as_percent_of_the_mean_size": 3.9}, "r²SCAN against r²SCAN+rVV10": {"on_each_pair's_order": {"agree": 1, "disagree": 0}, "mean_difference": 2.3, "mean_absolute_difference_as_percent_of_the_mean_size": 3.4}}}]}